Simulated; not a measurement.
{"formula": "AgInTe2", "space_group": "I-42d", "property": "relaxed structure and ground state", "method": {"name": "BEEF-vdW", "program": "VASP 6.6.1", "in_general": "The crystal is relaxed with density functional theory in VASP, a plane-wave PAW code, using BEEF-vdW, a nonlocal van der Waals functional that was trained on molecules, solids and surfaces, with spin. DFT starts from a learned potential's guess (PET-MAD or PET-OMat) where that lies near the starting structure, and from the starting structure too where the guess goes far. A few collinear magnetic orders are tried wherever a moment survives, and the relaxation keeps the starting symmetry unless such an order lowers it. All this is at 0 K, for perfectly ordered crystals, without zero-point energy, spin–orbit coupling or a Hubbard U. VASP gives the energies, forces and stresses, and our own optimiser moves the atoms and the cell, with the stress corrected for the finite cutoff.", "caveats": ["Spin–orbit coupling, which is left out, may narrow or close this gap. In our tests on 257 tellurides, pooled over methods from PBE and r²SCAN to hybrids and G₀W₀, it took 0.2 eV off the gap in the median, and up to 0.6."]}, "values": {"volume_Å3_per_atom": 36.18, "density_g_per_cm3": 5.48, "formation_energy_eV_per_atom": -0.279, "band_gap_eV": 0.06, "least_direct_gap_eV": 0.06, "magnetic_order": "none"}, "structure": {"cell": {"a": 6.651, "c": 13.089}, "sites": [["Ag", "4a", 0, 0, 0], ["In", "4b", 0, 0, 0.5], ["Te", "8d", 0.2476, 0.25, 0.125]], "relaxed_in": "BEEF-vdW", "starting_structure": "a measured one from the Crystallography Open Database", "before_relaxation": {"space_group": "I-42d", "cell": {"a": 6.467, "c": 12.633}, "sites": [["Ag", "4a", 0, 0, 0], ["In", "4b", 0, 0, 0.5], ["Te", "8d", 0.2618, 0.25, 0.125]]}}, "measured": ["Measured at an unlisted temperature: a = 6.467 Å and c = 12.633 Å (Kasiviswanathan et al., Journal of Materials Science Letters, 1986; COD 1509412). The relaxed volume is 9.6% larger. In the measured cell, the relaxed fractional coordinates put every atom within 0.10 Å of its measured place."], "notes_on_the_results": {"notes": ["Relaxed AgInTe₂: space group I-42d, 8 atoms in the primitive cell, 36.18 Å³ per atom, 5.48 g/cm³", "Neighbours: Ag has 4 Te at 2.86 Å [AgTe₄ tetrahedron]. In has 4 Te at 2.87 Å [InTe₄ tetrahedron]. Te has 2 Ag at 2.86 Å and 2 In at 2.87 Å.", "Formation energy: −0.279 eV per atom, from fcc Ag (space group Fm-3m), tetragonal In (space group I4/mmm) and trigonal Te (space group P3_121).", "Magnetism: no moments. No lower state came from starting with parallel spins.", "Band gap (BEEF-vdW): 0.06 eV, direct, at Γ. Spin–orbit coupling, which is left out, may narrow or close this gap. In our tests on 257 tellurides, pooled over methods from PBE and r²SCAN to hybrids and G₀W₀, it took 0.2 eV off the gap in the median, and up to 0.6."]}, "run_times": {"this_calculation": ["VASP, BEEF-vdW single point, 3 runs (8 atoms, light settings): from 50 s (75 k-points) to 92 s (75 k-points, spin-polarised) on 16 vCPUs (AMD EPYC), summing to 3.3 min.", "The learned potential PET-OMat, finite-difference Hessian to precondition DFT's relaxation, 2 runs (8 atoms): 9 to 13 s each on 4 vCPUs (Intel Xeon).", "VASP, BEEF-vdW relaxation, 2 runs (8 atoms, 3 steps): 3.0 min (75 k-points) and 4.4 min (144 k-points) on 16 vCPUs.", "VASP, BEEF-vdW single point with band energies (8 atoms, 144 k-points, bands at 64 k-points): 3.9 min on 16 vCPUs (Intel Xeon).", "Together these used 3.9 vCPU-hours."]}}